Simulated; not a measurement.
{"formula": "Ni2PtSn", "space_group": "P4/mmm", "property": "plasma frequency and Fermi velocity", "method": {"name": "r²SCAN", "program": "The DFT code and BoltzTraP2 26.3.1", "known_error": "In our tests on 28 metals, its plasma frequencies missed the measured ones by 13% in the median and were mostly too high, most of all in the magnets Fe and FeSn, at 1.7 and 2.6 times the measured."}, "notes": ["BoltzTraP2 interpolated the bands from 322 irreducible k-points. The sums over the Fermi surface are at 300 K, without spin–orbit coupling. The plasma frequency is Drude's, unscreened. All electrons are taken to have one mean free path λ, which isn't calculated. Correlations that make electrons heavier are left out."], "structure": {"cell": {"a": 3.866, "c": 3.712}, "sites": [["Ni", "2e", 0, 0.5, 0.5], ["Pt", "1a", 0, 0, 0], ["Sn", "1c", 0.5, 0.5, 0]], "relaxed_in": "r²SCAN", "starting_structure": "a calculated one from the Open Quantum Materials Database"}, "values": {"plasma_frequency_eV": 2.38, "rms_fermi_velocity_1e5_m_per_s": 2.94, "resistivity_times_mean_free_path_1e-16_ohm_m2": 26.2, "lowest_plasma_frequency_eV": 2.22, "highest_plasma_frequency_eV": 2.46, "resistivity_times_mean_free_path_along_best_axis_1e-16_ohm_m2": 26.0, "resistivity_times_mean_free_path_along_worst_axis_1e-16_ohm_m2": 26.7}, "ground_state": {"method": "r²SCAN", "program": "dft", "energy_above_hull_meV_per_atom": 41, "magnetic_order": "none"}, "notes_on_the_results": {"notes": ["The plasma frequency is 2.46 eV in the ab plane and 2.22 along c, with a root mean square of 2.38. On their own k-mesh, these sums have 0.35 states per eV and atom at the Fermi level.", "The resistivity times λ is 26.0 × 10⁻¹⁶ Ω m² in the ab plane and 26.7 along c, with a harmonic mean of 26.2."]}, "run_times": {"this_property": ["r²SCAN single point with band energies, 3 runs (4 atoms, 768 k-points): from 10 s (bands at 322 k-points) to 13 s (bands at 320 k-points) on 4 vCPUs (AMD EPYC), summing to 34 s.", "BoltzTraP2, band interpolation and Boltzmann transport, 2 runs (4 atoms, 5 bands): 5 s (322 irreducible k-points) and 6 s (135 irreducible k-points) on 4 vCPUs (AMD EPYC).", "Together these used 3.0 vCPU-minutes."]}}